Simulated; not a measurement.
{"formula": "Na3CdIn2O6", "space_group": "C2/m", "property": "magnetocrystalline anisotropy and orbital moments", "method": {"name": "r²SCAN with spin–orbit coupling, by second variation with a local stand-in for r²SCAN's exchange–correlation kernel in the spins' response", "program": "dft", "known_error": "On 20 ferromagnetic metals in our tests, given their measured structures and orders, it had the measured easy direction for 15 and the anisotropy constant within a factor of two for 10, but another order can reverse its sign."}, "notes": ["These values belong to the calculated collinear order, which may well not be the real one, and another order would have others.", "The finest k-mesh has 2,352 points, with 91 empty bands and a smearing of 0.1 eV.", "An element's sites are numbered as they come in the structure.", "The remaining notes are on the crystal's structure and ground state.", "r²SCAN can give a metal moments that are too large, or that the real one lacks, and can choose the wrong order."], "caution": "The crystal's structure or ground state is in some doubt; see the notes after the results.", "structure": {"cell": {"a": 5.697, "b": 9.693, "c": 5.793, "beta": 109.99}, "sites": [["Na", "2a", 0, 0, 0], ["Na", "4g", 0, 0.3384, 0], ["Cd", "2d", 0, 0.5, 0.5], ["In", "4h", 0, 0.164, 0.5], ["O", "4i", 0.2247, 0, 0.7241], ["O", "8j", 0.2404, 0.3293, 0.7149]], "relaxed_in": "r²SCAN", "starting_structure": "a calculated one from the Alexandria database"}, "values": {"anisotropy_constant_MJ_per_m3": null}, "ground_state": {"method": "r²SCAN", "program": "dft", "energy_above_hull_meV_per_atom": 42, "magnetic_order": "ferromagnetic", "kind_of_order_is_decided_in_this_method": false}, "notes_on_the_results": {"notes": ["None of the figures below is given as a value, since it is an oxide or a halide that comes out as a metal, which is often false and then spoils the anisotropy.", "Spin–orbit coupling is added to the collinear state by second variation. In r²SCAN the spin moments within atomic spheres are Cd 0.11, O1 0.06, O2 0.20 μB. The net spin moment gives μ₀M = 0.08 T.", "The easiest direction comes out as [0.73 0 1]. Spins along b cost 0.0059 meV per magnetic atom more, and along [1 0 −0.48], the hardest, 0.0226. The barrier between the first two is K = 0.0063 MJ/m³, to within about 0.0030 from the k-points and their smearing.", "Orbital moments within atomic spheres, in second variation, with the spins along [0.73 0 1] and then along b, and positive where parallel to the atom's spin: Cd 0.009 and 0.007 μB.", "The remaining notes are on the crystal's structure and ground state.", "The magnetic order is undecided, since the lowest states are too close to rank with confidence.", "The ground state's Fermi level lies about 0.3 eV below a gap of about 2.2 eV, with 1 hole between them for every 12 atoms. The crystal's carriers and moments are those of holes in its anions' p bands. A functional without exact exchange spreads such holes too far, and so can a hybrid on the same symmetric structure. A real crystal would probably trap them, on single anions or in bonds between two, and not be a magnetic metal."]}, "run_times": {"this_property": ["r²SCAN single point with force-theorem magnetic anisotropy, 2 runs (12 atoms, 294 k-points, spin-polarised): 53 s and 3.8 min (2,352-point k-mesh for the non-self-consistent bands) on 16 vCPUs (Intel Xeon).", "pymatgen, Ewald sums of magnetic dipoles: 1 s on 4 vCPUs (AMD EPYC).", "Together these used 75 vCPU-minutes."]}}